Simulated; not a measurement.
{"formula": "Pb2V3O9", "space_group": "P1", "property": "Bader charges", "method": {"name": "r²SCAN+U (U = 1 eV on V), with Bader's analysis of the density", "program": "our DFT code", "known_error": "In our tests on over 100 crystals, our DFT code's and VASP's mean charges of an element differed by 0.01 e in the median, and by about 0.3 e at most, in perchlorates, where our DFT code's match a calculation with all the electrons."}, "notes": ["Sites are numbered by element in the order of the structure's list, and are given only where an element's atoms differ by 0.05 e or more.", "A Bader charge is not an oxidation state: in a salt it's usually smaller, and in an alloy it also counts how the atoms share the space.", "Our own script averages the atoms' charges, and gives any maximum of the density on a bond between two like atoms of a non-metal or metalloid to those atoms.", "The values leave out spin–orbit coupling.", "The remaining notes are on the crystal's structure and ground state.", "r²SCAN+U can choose the wrong magnetic order, or give one to a crystal that really has none.", "A U can give moments to a compound with one d electron that really has none, as it does the metal SrVO₃, and VO₂, whose ions really pair."], "values": {"mean_charges_e": {"Pb": 1.53, "V": 2.25, "O": -1.09}, "charges_of_unlike_sites_e": {"V1": 2.26, "V2": 2.2, "V3": 2.2, "V4": 2.26, "V5": 2.28, "V6": 2.28, "O1": -1.11, "O2": -1.13, "O3": -1.11, "O4": -1.17, "O5": -1.04, "O6": -0.97, "O7": -1.15, "O8": -1.15, "O9": -0.97, "O10": -1.05, "O11": -1.17, "O12": -1.11, "O13": -1.12, "O14": -1.1, "O15": -1.04, "O16": -1.07, "O17": -1.07, "O18": -1.05}, "mean_basin_volumes_Å3": {"Pb": 20.8, "V": 7.3, "O": 14.2}}, "structure": {"cell": {"a": 6.998, "b": 7.432, "c": 8.976, "alpha": 101.89, "beta": 103.27, "gamma": 116.12}, "sites": [["Pb", "1a", 0, 0, 0], ["Pb", "1a", 0.2332, 0.7165, 0.3355], ["Pb", "1a", 0.5862, 0.56, 0.1478], ["Pb", "1a", 0.817, 0.2656, 0.4792], ["V", "1a", 0.2634, 0.2267, 0.4022], ["V", "1a", 0.4053, 0.6627, 0.7296], ["V", "1a", 0.4149, 0.1733, 0.7514], ["V", "1a", 0.5569, 0.043, 0.0783], ["V", "1a", 0.8208, 0.7858, 0.5618], ["V", "1a", 1.0028, 0.4829, 0.9197], ["O", "1a", 0.0766, 0.023, 0.6564], ["O", "1a", 0.1165, 0.541, 0.7713], ["O", "1a", 0.195, 0.4681, 0.068], ["O", "1a", 0.23, 0.4302, 0.5124], ["O", "1a", 0.3892, 0.3135, 0.2745], ["O", "1a", 0.3812, 0.8487, 0.6691], ["O", "1a", 0.3873, 0.1078, 0.9503], ["O", "1a", 0.4276, 0.1573, 0.5309], ["O", "1a", 0.4512, 0.4145, 0.8135], ["O", "1a", 0.4373, 0.9556, 0.209], ["O", "1a", 0.5871, 0.8381, 0.9655], ["O", "1a", 0.6266, 0.7984, 0.4132], ["O", "1a", 0.7035, 0.7221, 0.707], ["O", "1a", 0.7428, 0.2498, 0.8276], ["O", "1a", 0.812, 0.2618, 0.1935], ["O", "1a", 0.867, 0.5977, 0.4632], ["O", "1a", 0.9625, 0.6748, 0.0192], ["O", "1a", 1.0086, 1.0069, 0.2853]], "relaxed_in": "r²SCAN+U (U = 1 eV on V)", "starting_structure": "a measured one from the Crystallography Open Database"}, "ground_state": {"method": "r²SCAN+U", "program": "our DFT code", "energy_above_hull_meV_per_atom": 2, "magnetic_order": "antiferromagnetic"}, "run_times": {"this_property": ["Our DFT code, r²SCAN+U single point with Bader charges (56 atoms, 48 k-points, spin-polarised): 4.8 min on 16 vCPUs (AMD EPYC)."]}}